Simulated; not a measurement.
{"formula": "CsLiUBr6", "space_group": "P-31c", "property": "refractive index and optical absorption", "method": {"name": "r²SCAN+U by independent particles, moved to HSE06's gap, without excitons, local fields, phonons or spin–orbit coupling", "program": "dft", "known_error": "We have no test on magnets, and in our tests on 54 other crystals with direct gaps over 1.2 eV, it missed the refractive index measured below the gap by 3% on average."}, "notes": ["In a magnet one shift for all transitions is crude, and those within an ion's own shell, which colour many such crystals, are missing. With uranium, spin–orbit coupling could lower the edge by anything from almost nothing to about 1.2 eV, and no value from this spectrum is corrected for that. If p, d or f levels of uranium form a band edge, spin–orbit coupling mixes them, which can brighten a weak or forbidden transition, though not one that parity forbids, and can shrink the spread between polarisations. r²SCAN+U misplaces the f levels of uranium, so the transitions from or to them are unreliable.", "Spin–orbit coupling, which is left out, splits a partly filled f shell, and may change the gap and this spectrum markedly.", "The onsets share the error of HSE06's gap. We have no test on such magnets, and in our tests on four magnetic dioxides of actinides HSE06 missed the measured gap by 0.3 eV on average.", "The remaining notes are on the crystal's structure and ground state.", "The ground state's moments on uranium are the spins alone, without the orbital moments that spin–orbit coupling brings. The real moments on uranium, and their order, may be quite different, or they may vanish.", "In our tests on UO₂, CeO₂ and CeF₃, the gap in r²SCAN+U was about 1 to 3 eV too narrow (against the measured gaps in Chen and Kaltsoyannis, J. Phys. Chem. C 126, 11426, 2022; Lukens et al., Chemical Science, 2023; and Itoh et al., Journal of Luminescence, 2009).", "With spin–orbit coupling a gap in r²SCAN+U is usually too narrow, so it needn't be nearer the real one than the gap without.", "r²SCAN+U can choose the wrong magnetic order, or give one to a crystal that really has none."], "caution": "Some of these results are doubtful; see the notes after them.", "values": {"refractive_index_at_long_wavelengths": 1.7, "electronic_permittivity": 2.88, "refractive_index_at_589_nm": 1.73, "refractive_index_at_589_nm_by_polarisation": {"across c": 1.74, "along c": 1.72}, "birefringence_at_long_wavelengths": 0.01, "birefringence_at_589_nm": 0.014, "abbe_number": 26, "onset_of_direct_absorption_at_1_per_μm_eV": 3.14, "onset_above_band_gap_eV": 0.01, "onset_of_direct_absorption_at_10_per_μm_eV": 4.62, "direct_absorption_at_589_nm_per_μm": 0, "efficiency_of_an_ideal_solar_cell_0.5_μm_thick_by_direct_absorption_percent": 0.8}, "structure": {"cell": {"a": 7.141, "c": 16.59}, "sites": [["Cs", "2b", 0, 0, 0], ["Li", "2c", "1/3", "2/3", 0.25], ["U", "2d", "2/3", "1/3", 0.25], ["Br", "12i", -0.0016, 0.3654, 0.6526]], "relaxed_in": "r²SCAN+U (U = 1 eV on uranium)", "starting_structure": "a calculated one from the Alexandria database"}, "ground_state": {"method": "r²SCAN+U", "program": "dft", "energy_above_hull_meV_per_atom": 27, "magnetic_order": "ferromagnetic", "kind_of_order_is_decided_in_this_method": false}, "notes_on_the_results": {"notes": ["Every transition is moved up by 1.34 eV, which makes the least direct gap 3.14 eV, as in HSE06. That is also its band gap, to within 0.02 eV.", "The transition across r²SCAN+U's least direct gap, at M, is forbidden or nearly so: its Kane energy 2|p|²/m is under 0.01 eV. The first transition at that point whose mean Kane energy is 1 eV or more lies 2.52 eV higher.", "Some polarisation reaches 1 per μm at 3.14 eV, but from 3.23 to 3.94 eV none does, and only at 3.98 eV do they all. By axis, it is first reached at 3.14 eV across c and 3.98 eV along c. In between, the strongest absorption falls back to 0.00 per μm, at 3.55 eV.", "Up to 10 eV, the mean ε₂, smoothed by 0.1 eV, has peaks of 0.54 at 4.1 eV, 0.86 at 4.7 eV, 1.7 at 5.7 eV and 3.6 at 7.4 eV.", "Sunlight (AM1.5G) offers 1.2 mA/cm² above the band gap of 3.13 eV, of which a film 500 nm thick on a mirror, with no reflection at its front, absorbs 0.3. With only the radiative loss of a perfect absorber with that gap, a film's efficiency would be 0.8%.", "A weaker band lies below the main absorption, and the onset at 1 per μm may be either's.", "The remaining notes are on the crystal's structure and ground state.", "The magnetic order is undecided, since the lowest states are too close to rank with confidence. The spins lie 7.1 Å or more apart and hardly couple, so they would be paramagnetic at all but the lowest temperatures."]}, "run_times": {"this_property": ["HSE06 single point with band energies (18 atoms, 12 k-points, bands at 4 k-points, spin-polarised): 6.8 min on 16 vCPUs (Intel Xeon).", "HSE06 single point with band energies (18 atoms, 12 k-points, bands at 4 k-points, spin-polarised): 3.2 min on 32 vCPUs (Intel Xeon).", "PBEsol+U single point, 2 runs (18 atoms, 4 k-points, spin-polarised): 12 to 17 s each on 4 vCPUs (Intel Xeon).", "PBEsol+U search for the lowest filling of the orbitals (18 atoms, 4 k-points, spin-polarised, light settings): 44 s on 4 vCPUs (Intel Xeon).", "r²SCAN+U single point with independent-particle optics, 2 runs (18 atoms, 75 k-points, spin-polarised): 40 s (1 k-point for the optics, 64 empty bands) and 11 min (146 empty bands, k·p interpolation between the k-points) on 16 vCPUs (Intel Xeon).", "Together these used 6.7 vCPU-hours."]}}